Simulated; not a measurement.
{"formula": "Li2Sn(OH)6·2H2O", "space_group": "P2_1/c", "property": "electric field gradients and quadrupole couplings", "method": {"name": "r²SCAN", "program": "dft", "known_error": "In our tests on 74 crystals, 83 quadrupole couplings of various elements lay typically 10% from the measured ones, and within 25% four times in five, though small ones can be far off."}, "notes": ["The gradients are for atoms at rest. Vzz is the tensor's principal value of largest size. A coupling is the size of eQVzz/h, for the isotope's tabulated quadrupole moment Q (Stone, IAEA, INDC(NDS)-0833, 2021). A site's number counts its element's sites in the structure's order.", "Spin–orbit coupling is left out, which can move the gradients at and beside Sn. In our tests it moved some heavy elements' by next to nothing, and Bi's in Bi₂Se₃ by over half.", "Our tests had no ²H. Where water or a CH₃, NH₃ or NH₄ group turns, a measured coupling is an average, and can be far smaller.", "The remaining notes are on the crystal's structure and ground state.", "The gap in r²SCAN is typically 20 to 30% too narrow, by our tests."], "caution": "Some of these results are doubtful; see the notes after them.", "values": {"sites": {"Li": {"Vzz_1e21_V_per_m2": 0.075, "asymmetry": 0.94, "Vzz_axis": "at 82° to its shortest bond (to O)", "isotope": "7Li", "quadrupole_coupling_size_MHz": 0.072, "highest_NQR_line_MHz": 0.041}, "Sn": {"Vzz_1e21_V_per_m2": 3.53, "asymmetry": 0.55}, "O1": {"Vzz_1e21_V_per_m2": -11.3, "asymmetry": 0.93, "isotope": "17O", "quadrupole_coupling_size_MHz": 6.99, "highest_NQR_line_MHz": 1.87}, "O2": {"Vzz_1e21_V_per_m2": 9.93, "asymmetry": 0.88, "isotope": "17O", "quadrupole_coupling_size_MHz": 6.15, "highest_NQR_line_MHz": 1.66}, "O3": {"Vzz_1e21_V_per_m2": 10.2, "asymmetry": 0.81, "isotope": "17O", "quadrupole_coupling_size_MHz": 6.3, "highest_NQR_line_MHz": 1.72}, "O4": {"Vzz_1e21_V_per_m2": 12.4, "asymmetry": 0.64, "isotope": "17O", "quadrupole_coupling_size_MHz": 7.68, "highest_NQR_line_MHz": 2.16}, "H1": {"Vzz_1e21_V_per_m2": 2.71, "asymmetry": 0.12, "isotope": "2H", "quadrupole_coupling_size_MHz": 0.187, "highest_NQR_line_MHz": 0.146}, "H2": {"Vzz_1e21_V_per_m2": 3.65, "asymmetry": 0.07, "isotope": "2H", "quadrupole_coupling_size_MHz": 0.252, "highest_NQR_line_MHz": 0.193}, "H3": {"Vzz_1e21_V_per_m2": 3.12, "asymmetry": 0.1, "isotope": "2H", "quadrupole_coupling_size_MHz": 0.215, "highest_NQR_line_MHz": 0.167}, "H4": {"Vzz_1e21_V_per_m2": 4.4, "asymmetry": 0.05, "isotope": "2H", "quadrupole_coupling_size_MHz": 0.304, "highest_NQR_line_MHz": 0.232}, "H5": {"Vzz_1e21_V_per_m2": 3.38, "asymmetry": 0.06, "isotope": "2H", "quadrupole_coupling_size_MHz": 0.233, "highest_NQR_line_MHz": 0.179}}}, "structure": {"cell": {"a": 4.942, "b": 6.95, "c": 10.553, "beta": 107.89}, "sites": [["Li", "4e", 0.3853, 0.2224, 0.321], ["Sn", "2a", 0, 0, 0], ["O", "4e", 0.1906, 0.0121, 0.376], ["O", "4e", 0.1952, 0.043, 0.8555], ["O", "4e", 0.2264, 0.7518, 0.0688], ["O", "4e", 0.3182, 0.1652, 0.1322], ["H", "4e", 0.0459, 0.5263, 0.7907], ["H", "4e", 0.0944, 0.6708, 0.0974], ["H", "4e", 0.2104, 0.5944, 0.94], ["H", "4e", 0.3443, 0.2206, 0.5852], ["H", "4e", 0.3525, 0.547, 0.3625]], "relaxed_in": "r²SCAN", "starting_structure": "a calculated one from the Materials Project"}, "ground_state": {"method": "r²SCAN", "program": "dft", "energy_above_hull_meV_per_atom": 0, "magnetic_order": "none"}, "notes_on_the_results": {"notes": ["Where the asymmetry is near 1, Vzz's sign and axis say little."]}, "run_times": {"this_property": ["r²SCAN single point with electric field gradients (42 atoms, 108 k-points): 11 s on 16 vCPUs (AMD EPYC)."]}}